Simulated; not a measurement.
{"formula": "WCr", "space_group": "Pm-3m", "property": "plasma frequency and Fermi velocity", "method": {"name": "r²SCAN", "program": "The DFT code and BoltzTraP2 26.3.1", "known_error": "In our tests on 28 metals, its plasma frequencies missed the measured ones by 13% in the median and were mostly too high, most of all in the magnets Fe and FeSn, at 1.7 and 2.6 times the measured."}, "notes": ["BoltzTraP2 interpolated the bands from 650 irreducible k-points. The sums over the Fermi surface are at 300 K, without spin–orbit coupling. The plasma frequency is Drude's, unscreened. All electrons are taken to have one mean free path λ, which isn't calculated. Correlations that make electrons heavier are left out.", "These are the figures of the magnetic order that is given, and can change much with that order.", "The remaining notes are on the crystal's structure and ground state.", "r²SCAN puts the magnetic metals Cr, Fe and Co too low in energy beside many of their compounds, so one that has been made can seem unstable, most of all where that element is among its competing phases."], "caution": "The crystal's structure or ground state is in some doubt; see the notes after the results.", "structure": {"cell": {"a": 3.011}, "sites": [["W", "1a", 0, 0, 0], ["Cr", "1b", 0.5, 0.5, 0.5]], "relaxed_in": "r²SCAN", "starting_structure": "a calculated one from the Alexandria database"}, "values": {"plasma_frequency_eV": 5.06, "rms_fermi_velocity_1e5_m_per_s": 5.28, "resistivity_times_mean_free_path_1e-16_ohm_m2": 11.0, "spin_polarisation_of_current_percent": -17}, "ground_state": {"method": "r²SCAN", "program": "dft", "energy_above_hull_meV_per_atom": 144, "magnetic_order": "ferromagnetic", "kind_of_order_is_decided_in_this_method": false}, "notes_on_the_results": {"notes": ["The mean plasma frequency is 3.25 eV for the majority spin and 3.87 eV for the minority spin, which add in squares. In these sums the two spins have 0.14 and 0.34 states per eV and atom, with root-mean-square velocities of 6.28 and 4.80 × 10⁵ m/s. With one relaxation time, the current's spin polarisation is 17%, in favour of the minority spin.", "The remaining notes are on the crystal's structure and ground state.", "The magnetic order is undecided, since the lowest states are too close to rank with confidence. DFT often gives a metal weak moments that the real one lacks, so this one's may not be real."]}, "run_times": {"this_property": ["r²SCAN single point with band energies, 5 runs (2 atoms, 8,788 k-points, spin-polarised): from 9 s (bands at 110 k-points) to 17 s (bands at 650 k-points) on 4 vCPUs (AMD EPYC), summing to 75 s.", "BoltzTraP2, band interpolation and Boltzmann transport, 3 runs (2 atoms, 10 bands): from 12 s (280 irreducible k-points) to 18 s (650 irreducible k-points) on 4 vCPUs (AMD EPYC), summing to 46 s.", "Together these used 8.1 vCPU-minutes."]}}